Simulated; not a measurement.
{"title": "The binding of Mn–H pairs in Cu", "host": {"structure": "face-centred cubic", "space_group": "Fm-3m (225)", "sites_in_the_supercell": 108, "its_shortest_side_Å": 10.7}, "method": "Plane-wave PAW DFT in VASP 6.6.1, at 0 K and with no zero-point energy, in one periodic supercell of the ideal crystal. The learned potential PET-MAD proposed starts, and r²SCAN relaxed them. PBEsol and RPBE are single points on those structures, scaled to each one's own volume, and might themselves prefer others. All three share r²SCAN's corrections for a denser k-mesh and for elastic images. Relaxations were at a fixed lattice, at 420 eV on a 2×2×2 shifted mesh. The pairs' began shaken, and any symmetry that they nearly ended with was then made exact. The guests' values are from final single points at 500 eV, on a 4×4×4 shifted mesh, with Gaussian smearing of 0.2 eV extrapolated to none. The denser mesh is 6×6×6 shifted, with r²SCAN's density held, so VASP warns of its stress and forces, which aren't used. The potential relaxed 33 placings of the pair, and r²SCAN 4 of those: the nearest few, and the potential's lowest. So a lower form, or a bound one further apart, can have been missed. Sites are compared without the correction for images, with a replaced atom going to the bulk. Alone, Mn was relaxed with spin. The pairs were relaxed with spin, from one set of starting moments. A run with spin began with a few cycles of PBEsol+U, which aren't meant to converge, so that its moments started full. No value has a U.", "definitions": "A binding energy is the total energy of the two lone guests' cells, less that of the pair's cell and the perfect one, so it's positive where they attract. It's corrected for each cell's elastic energy with its periodic images, by point dipoles in an anisotropic continuum, from r²SCAN's stresses and stiffness in all three methods. Each guest is on the site that r²SCAN found lowest for it alone, of those listed as tried, and may shift in a pair. Only the lowest place of each sort is given, and another, such as a second kind of void, can lie within 0.03 eV. The host lacks only the atoms that the guests replace. No further vacancy, antisite or third guest takes part, and nothing precipitates, though any of those may lie far lower. Spins are collinear, with no spin–orbit coupling. A relaxation volume is that by which the free crystal would swell, and a moment is that in the atom's own sphere. A guest's neighbours are the host's atoms up to 0.35 Å beyond its nearest. A lone guest's offset of under 0.1 Å from its site may only be left from a shaken start.", "lab_check": "Pairs of a substitutional and an interstitial guest missed our mark against measurements. For O with Ti, V and Ta in Nb, r²SCAN binds too weakly by 0.19, 0.14 and 0.24 eV (27, 25 and 80%), so its mean error is 37% of their mean binding, where the mark was 30%. The signs and the order are right. Those measurements (Lauf and Altstetter, Acta Metall. 27, 1979) rest on a model of trapping in alloys of a few per cent. No other host, and no interstitial but O, was checked.", "known_errors": "The cell's size is probably the largest error. Going from 108 to 256 atoms moved r²SCAN's binding energy of the closest pair by 0.004 eV (2%) for Al–Al in Cu and 0.005 (10%) for Cu–Cu in Al, but by 0.08 (48%) for Ti–O in Al, whose greatest fell by 0.06 (60%). So one of under about 0.1 eV may be the cell's, even where the methods agree. Relaxing at the coarser settings can leave 0.02 eV, which is 20% of a weak binding of 0.1 eV. In five cases, denser meshes moved r²SCAN's by up to 0.024 eV (at most 14% of a case's largest), and the other two methods', with the shared correction, by up to 0.04 (at most 42%). In two, a higher cutoff with harder datasets moved them by up to 0.008 eV (5%). Those tests moved a lone guest's relaxation volume by up to 1.3 Å³ (20%). A harder search with the same potential, from another seed, found no lower pair in 6 of 6 cases. All these tests were in Al or Cu, but for one of the self-consistent mesh in Mo. Halving the smearing moves a binding energy by 0.005 eV on average (5% of a weak one), and by up to 0.025. No second code has repeated these values.", "host's_volume_per_atom_Å³": {"r²SCAN": 11.39, "PBEsol": 11.31, "RPBE": 12.41}, "lone_guests_in_r²SCAN": {"Mn": {"site": "in place of Cu", "neighbours_Å": "12 Cu at 2.56", "off_its_site_Å": 0.0, "Bader_charge": 0.72, "moment_μB": 3.93, "relaxation_volume_Å³": 3.6, "principal_elastic_dipoles_eV": [3.7, 3.7, 3.7]}, "H": {"site": "between the sites", "other_sites_tried_eV_above_it": {"off-centre in a vacancy of Cu": 0.87}, "neighbours_Å": "6 Cu at 1.83", "Bader_charge": -0.28, "relaxation_volume_Å³": 2.7, "principal_elastic_dipoles_eV": [2.7, 2.7, 2.7]}}, "pairs": [{"distance_Å": 1.8, "binding_energy_eV": {"r²SCAN": -0.18, "PBEsol": -0.179, "RPBE": -0.101}, "of_which_the_corrections_eV": {"for_images": 0.008, "to_the_densest_mesh": 0.011}, "r²SCAN": {"shared_neighbours": 3, "change_in_relaxation_volume_Å³": 1.0, "host's_largest_move_Å": 0.13, "Mn": {"neighbours_Å": "3 Cu at 2.53, 6 Cu at 2.57, 3 Cu at 2.66", "off_its_site_Å": 0.04, "Bader_charge": 0.76, "moment_μB": 3.84}, "H": {"neighbours_Å": "3 Cu at 1.62", "Bader_charge": -0.33, "moment_μB": -0.02}}}, {"distance_Å": 1.93, "binding_energy_eV": {"r²SCAN": 0.013, "PBEsol": 0.05, "RPBE": 0.044}, "of_which_the_corrections_eV": {"for_images": 0.004, "to_the_densest_mesh": 0.01}, "r²SCAN": {"shared_neighbours": 4, "change_in_relaxation_volume_Å³": -0.1, "host's_largest_move_Å": 0.07, "Mn": {"neighbours_Å": "4 Cu at 2.53, 4 Cu at 2.57, 4 Cu at 2.62", "off_its_site_Å": 0.06, "Bader_charge": 0.74, "moment_μB": 3.87}, "H": {"neighbours_Å": "1 Cu at 1.77, 4 Cu at 1.84", "Bader_charge": -0.32, "moment_μB": -0.01}}}, {"distance_Å": 3.13, "binding_energy_eV": {"r²SCAN": -0.03, "PBEsol": -0.035, "RPBE": -0.028}, "of_which_the_corrections_eV": {"for_images": 0.004, "to_the_densest_mesh": 0.007}, "r²SCAN": {"shared_neighbours": 3, "change_in_relaxation_volume_Å³": 0.1, "host's_largest_move_Å": 0.06, "Mn": {"neighbours_Å": "3 Cu at 2.55, 6 Cu at 2.56, 3 Cu at 2.58", "off_its_site_Å": 0.03, "Bader_charge": 0.72, "moment_μB": 3.95}, "H": {"neighbours_Å": "3 Cu at 1.83, 3 Cu at 1.84", "Bader_charge": -0.28, "moment_μB": 0.0}}}, {"distance_Å": 4.01, "binding_energy_eV": {"r²SCAN": 0.008, "PBEsol": 0.016, "RPBE": 0.015}, "of_which_the_corrections_eV": {"for_images": 0.004, "to_the_densest_mesh": 0.005}, "r²SCAN": {"shared_neighbours": 1, "change_in_relaxation_volume_Å³": 0.1, "host's_largest_move_Å": 0.05, "Mn": {"neighbours_Å": "1 Cu at 2.54, 3 Cu at 2.55, 6 Cu at 2.56, 2 Cu at 2.57", "off_its_site_Å": 0.02, "Bader_charge": 0.72, "moment_μB": 3.92}, "H": {"neighbours_Å": "2 Cu at 1.82, 4 Cu at 1.83", "Bader_charge": -0.28, "moment_μB": 0.0}}}], "greatest_binding_energy_of_these_eV": {"r²SCAN": 0.013, "PBEsol": 0.05, "RPBE": 0.044}, "the_methods'_agreement": {"r²SCAN's_lowest_form_within_0.15_Å_of_the_closest": "is within 0.02 eV of no binding in r²SCAN; attracts in PBEsol and RPBE", "each_method's_lowest_form": "is within 0.02 eV of no binding in r²SCAN; attracts in PBEsol and RPBE", "methods_that_prefer_another_form_than_r²SCAN's_by_over_0.02_eV": "none"}, "atoms_near_r²SCAN's_lowest_pair_Å": "Mn 0.00 0.00 0.00; H 0.00 0.00 1.93; Cu 0.00 0.00 3.70; Cu 1.84 0.00 1.86; Cu -1.84 0.00 1.86; Cu 0.00 1.84 1.86; Cu 0.00 -1.84 1.86; Cu 1.82 0.00 -1.76; Cu -1.82 0.00 -1.76; Cu 0.00 1.82 -1.76; Cu 0.00 -1.82 -1.76; Cu 1.82 1.82 0.05; Cu -1.82 1.82 0.05; Cu 1.82 -1.82 0.05; Cu -1.82 -1.82 0.05; Cu 1.80 1.80 3.65; Cu -1.80 1.80 3.65; Cu 1.80 -1.80 3.65; Cu -1.80 -1.80 3.65", "run_times": ["a reference's energy against its size, by r²SCAN in VASP (1 atoms): 138 s on 32 vCPUs (AMD EPYC).", "a reference's energy against its size, by PBEsol in VASP (1 atoms): 50 s on 32 vCPUs (AMD EPYC).", "a reference's energy against its size, by RPBE in VASP (1 atoms): 55 s on 32 vCPUs (AMD EPYC).", "a relaxation by r²SCAN at the quick settings, in VASP, 11 runs (108 to 109 atoms): 539 to 7,577 s each on 32 vCPUs (AMD EPYC, Intel Xeon).", "the strained host, for its stiffness, by r²SCAN in VASP, 6 runs (1 atoms): 391 to 592 s each on 32 vCPUs (AMD EPYC).", "tests of the perfect cell for a distortion and a moment, by r²SCAN in VASP (108 atoms): 4,659 s on 32 vCPUs (AMD EPYC).", "a single point by r²SCAN at the final settings, and on a denser mesh with its density held, in VASP, 8 runs (108 to 109 atoms): 1,331 to 18,371 s each on 32 vCPUs (AMD EPYC, Intel Xeon).", "a search with the learned potential PET-MAD, 6 runs: 42 to 117 s each on 8 vCPUs (AMD EPYC, Intel Xeon).", "a single point by PBEsol at the final settings, in VASP, 7 runs (108 to 109 atoms): 366 to 6,948 s each on 32 vCPUs (AMD EPYC, Intel Xeon).", "a single point by RPBE at the final settings, in VASP, 7 runs (108 to 109 atoms): 449 to 5,585 s each on 32 vCPUs (AMD EPYC, Intel Xeon)."]}